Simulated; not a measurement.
{"subject": "Diffusion of Sn along the (10-13)[1-210] symmetric tilt boundary of Ru (hcp)", "series": ["Solutes and the host's own atoms diffusing along the (10-13)[1-210] symmetric tilt boundary of Ru (hcp), in which the moving element changes", "Diffusion of Sn along grain boundaries of Ru (hcp), in which the boundary changes", "Diffusion of Sn along the (10-13)[1-210] symmetric tilt boundary of metals, in which the host changes"], "method": "Plane-wave PAW r²SCAN, at a cutoff of 450 eV, with no spin–orbit coupling, zero-point energy, tunnelling or entropy. The periodic cell has 132 sites and one defect, 8.1 Å from its images. Its size is fixed, as are the atoms at its second boundary, 13.5 Å away. The perfect crystal's cell has 96 sites, and meshes that are about as dense. A learned potential proposed the defect's forms and the hops between them, some of several atoms at once, within about 4.5 Å of the boundary. An optimiser of ours then relaxed on r²SCAN's forces the forms that might be lowest, and the forms and saddles of the lowest routes, aiming at 0.03 eV/Å, on 6 k-points and with a Gaussian smearing of 0.25 eV. Those runs had no spin. It passed by those of the host's hops that the potential, corrected by the case's DFT results, put about 0.3 eV or more under their route's top. Hops in which atoms pass from site to site in a ring round the cell were left out. Each relaxed hop was traced from end to end, in steps that move no atom by more than about 1 Å, so a short one may have no points but its ends and its top. No frequencies were calculated. Each energy is a single point on 30 k-points, with a search for lower electronic states, extrapolated from a smearing of 0.15 eV. There the program solves a few k-points and interpolates to the rest, and the search's trials take a coarser mesh. The other methods are such single points on r²SCAN's deciding structures, on 30 k-points, scaled to their own volume of Ru: PBEsol (360 eV, lengths × 0.9954) and RPBE (360 eV, lengths × 1.0116). Lengths, charges and moments are r²SCAN's. A route is a chain of hops that carries Sn on without end, at least partly along the named direction, and its migration barrier is its highest point over that defect's lowest form. A guest and its vacancy or extra atom travel together, within about half the cell's width, so routes on which they part are left out. Each activation energy counts from the lowest state in its own cell, so where the boundary binds the mover it can have a higher one than the crystal and still carry more. An activation energy adds the cost of forming that defect from the lowest state of Sn in the same cell, with the host's atoms taken from or given to the perfect crystal.", "known_errors": "In random cases without a gap, a second search, twice as hard and on another potential, changed the easiest direction's value by 0.03 eV on average (2% of the mean value), and by over 0.1 eV in 4 of 32, and the other direction's by 0.02 eV on average (1% of the mean value), and by over 0.1 eV in 3 of 32. In tests, mostly of metals' grain boundaries, a new search in a cell of about twice the area changed the easiest direction's value by 0.15 eV on average (8% of the mean value), and by over 0.1 eV in 7 of 12, and the other direction's by 0.13 eV on average (6% of the mean value), and by over 0.1 eV in 3 of 11. One ordered boundary or interface at 0 K isn't a real one, which is more disordered and has many routes.", "lab_check": "This sort missed its lab check, of activation energies in metals. Differences between guests in one metal were off by 0.41 eV, or 148% of their measured size. Differences between metals' self-diffusion were off by 0.50 eV, or 54% of their measured size. Most guests' measurements are of the triple product, which includes segregation, and were compared with the route's top over the guest in the perfect crystal. The median of three of our higher-energy boundaries stood for a polycrystal. Each was taken in its easiest direction, though a real polycrystal needs the harder ones too.", "clean_boundary": {"method": "r²SCAN", "crystal": "hcp", "disorientation_deg": 62.47, "energy_J_m2": 0.772, "excess_volume_A": 0.11, "work_of_separation_J_m2": 5.85, "roomiest_hole_radius_A": 2.06, "roomiest_hole_radius_in_the_bulk_A": 1.89, "repeat_in_coincidence_cells": 1, "found_by": "A search of 1,768 trials on interatomic potentials, ranked by the learned PET-MAD, varied the grains' slide, the boundary's number of atoms and its repeat, at the crystal's composition. r²SCAN relaxed the lowest candidates, and this is the lowest of those that ended soundly, or the simplest that ties with it."}, "in_the_perfect_crystal": [{"defect": "Sn on a site", "searched": {"PET-MAD": {"starts": 5, "forms": 1}, "r²SCAN": {"forms": 1}}, "forms": [{"form": "A", "Sn": {"neighbours_A": {"Ru": [2.72, 2.72, 2.72, 2.72, 2.72, 2.72, 2.76, 2.76, 2.76, 2.76, 2.76, 2.77]}, "next_atom_beyond_those_A": 3.78, "Voronoi_volume_A3": 14.5, "from_the_nearest_Ru_site_A": 0.0, "Bader_charge_e": 0.64}, "over_the_lowest_form_eV": {"r²SCAN": 0.0}}], "lowest_form_over_the_lowest_state_of_Sn_here_eV": {"r²SCAN": 0.0, "PBEsol": 0.0, "RPBE": 0.0}}, {"defect": "Sn in place of Ru, with one Ru vacancy", "searched": {"PET-MAD": {"starts": 40, "forms": 8, "paths": 30}, "r²SCAN": {"forms": 3, "paths": 3, "further_tops_looked_at": 3}}, "forms": [{"form": "A", "Sn": {"neighbours_A": {"Ru": [2.66, 2.66, 2.69, 2.69, 2.76, 2.76, 2.77, 2.82, 2.82, 2.83, 2.83]}, "next_atom_beyond_those_A": 3.67, "Voronoi_volume_A3": 16.1, "from_the_nearest_Ru_site_A": 0.16, "Bader_charge_e": 0.6}, "emptiest_Ru_site_before_it_was_emptied": {"neighbours_A": {"Ru": [2.64, 2.64, 2.64, 2.64, 2.64, 2.64, 2.7, 2.7, 2.7, 2.7, 2.7, 2.7]}, "next_atom_beyond_those_A": 3.78, "Voronoi_volume_A3": 13.5}, "nearest_atom_to_that_site_now_A": 2.48, "Sn_to_that_A": 2.48, "over_the_lowest_form_eV": {"r²SCAN": 0.0}}, {"form": "B", "Sn": {"neighbours_A": {"Ru": [2.68, 2.68, 2.7, 2.71, 2.71, 2.73, 2.77, 2.77, 2.81, 2.82, 2.9]}, "next_atom_beyond_those_A": 3.67, "Voronoi_volume_A3": 16.0, "from_the_nearest_Ru_site_A": 0.13, "Bader_charge_e": 0.59}, "emptiest_Ru_site_before_it_was_emptied": {"neighbours_A": {"Ru": [2.64, 2.64, 2.64, 2.64, 2.64, 2.64, 2.7, 2.7, 2.7, 2.7, 2.7, 2.7]}, "next_atom_beyond_those_A": 3.78, "Voronoi_volume_A3": 13.5}, "nearest_atom_to_that_site_now_A": 2.57, "Sn_to_that_A": 2.57, "over_the_lowest_form_eV": {"r²SCAN": 0.1}}], "lowest_form_over_the_lowest_state_of_Sn_here_eV": {"r²SCAN": 2.25, "PBEsol": 2.44, "RPBE": 2.1}, "main_hops": [{"hop": 1, "between_forms": ["B", "B"], "atoms_that_move_A": [["Sn", 2.44]], "Sn_at_the_top": {"neighbours_A": {"Ru": [2.46, 2.52, 2.52, 2.59, 2.9, 2.9, 2.91, 2.91]}, "next_atom_beyond_those_A": 3.49, "Voronoi_volume_A3": 17.8, "Bader_charge_e": 0.67}, "top_over_its_two_ends_eV": {"r²SCAN": [0.96, 0.96]}, "top_over_the_lowest_form_eV": {"r²SCAN": 1.06}}, {"hop": 2, "between_forms": ["B", "one that isn't listed"], "atoms_that_move_A": [["Ru", 2.6]], "Ru_at_the_top": {"neighbours_A": {"Ru": [2.38, 2.44, 2.44, 2.54, 2.79, 2.79, 2.84, 2.84]}, "next_atom_beyond_those_A": 3.42, "Voronoi_volume_A3": 16.8, "Bader_charge_e": 0.08}, "top_over_the_lowest_form_eV": {"r²SCAN": 2.52}}, {"hop": 3, "between_forms": ["B", "B"], "atoms_that_move_A": [["Ru", 2.8]], "Ru_at_the_top": {"neighbours_A": {"Ru": [2.35, 2.48, 2.48, 2.79, 2.79, 2.79, 2.79], "Sn": [2.63]}, "next_atom_beyond_those_A": 3.43, "Voronoi_volume_A3": 16.9, "Bader_charge_e": -0.01}, "top_over_its_two_ends_eV": {"r²SCAN": [2.44, 2.44]}, "top_over_the_lowest_form_eV": {"r²SCAN": 2.53}}], "lowest_route_in_any_direction": {"hops_in_a_repeat": 5, "repeat_A": 2.7, "highest_hop": 3, "migration_barrier_eV": {"r²SCAN": 2.53, "PBEsol": 2.62, "RPBE": 2.34}}}, {"defect": "Sn as an interstitial, or on a site beside an interstitial Ru atom", "not_calculated": "The learned potential put this defect's forms, and any routes that it found, over 1 eV above another's."}], "at_the_boundary": [{"defect": "Sn on a site", "searched": {"PET-MAD": {"starts": 24, "forms": 8}, "r²SCAN": {"forms": 1}}, "forms": [{"form": "A", "Sn": {"height_A": 0.0, "neighbours_A": {"Ru": [2.78, 2.78, 2.79, 2.79, 2.8, 2.8, 2.8, 2.8, 2.82, 2.82, 2.82, 2.82]}, "next_atom_beyond_those_A": 3.82, "Voronoi_volume_A3": 15.8, "from_the_nearest_Ru_site_A": 0.07, "Bader_charge_e": 0.58}, "over_the_lowest_form_eV": {"r²SCAN": 0.0}}], "lowest_form_over_the_lowest_state_of_Sn_here_eV": {"r²SCAN": 0.0, "PBEsol": 0.0, "RPBE": 0.0}}, {"defect": "Sn in place of Ru, with one Ru vacancy", "searched": {"PET-MAD": {"starts": 174, "forms": 145, "paths": 295}, "r²SCAN": {"forms": 18, "paths": 16, "further_tops_looked_at": 15}}, "forms": [{"form": "A", "Sn": {"height_A": 0.73, "neighbours_A": {"Ru": [2.59, 2.68, 2.68, 2.82, 2.82, 2.84, 2.84, 3.0, 3.0, 3.05]}, "next_atom_beyond_those_A": 3.39, "Voronoi_volume_A3": 18.2, "from_the_nearest_Ru_site_A": 0.54, "Bader_charge_e": 0.6}, "emptiest_Ru_site_before_it_was_emptied": {"height_A": 1.26, "neighbours_A": {"Ru": [2.51, 2.6, 2.6, 2.6, 2.65, 2.65, 2.7, 2.7, 2.7, 2.7, 2.78]}, "next_atom_beyond_those_A": 3.69, "Voronoi_volume_A3": 13.8}, "nearest_atom_to_that_site_now_A": 1.99, "Sn_to_that_A": 1.99, "over_the_lowest_form_eV": {"r²SCAN": 0.0}}, {"form": "B", "Sn": {"height_A": 1.2, "neighbours_A": {"Ru": [2.56, 2.68, 2.69, 2.7, 2.73, 2.74, 2.75, 2.77, 2.79, 2.79, 2.81]}, "next_atom_beyond_those_A": 3.59, "Voronoi_volume_A3": 15.0, "from_the_nearest_Ru_site_A": 0.11, "Bader_charge_e": 0.57}, "emptiest_Ru_site_before_it_was_emptied": {"height_A": 1.26, "neighbours_A": {"Ru": [2.51, 2.6, 2.6, 2.6, 2.65, 2.65, 2.7, 2.7, 2.7, 2.7, 2.78]}, "next_atom_beyond_those_A": 3.69, "Voronoi_volume_A3": 13.8}, "nearest_atom_to_that_site_now_A": 2.39, "Sn_to_that_A": 3.67, "over_the_lowest_form_eV": {"r²SCAN": 0.78}}, {"form": "C", "Sn": {"height_A": 0.11, "neighbours_A": {"Ru": [2.72, 2.74, 2.75, 2.75, 2.79, 2.82, 2.84, 2.85, 2.87, 2.88, 2.91]}, "next_atom_beyond_those_A": 3.71, "Voronoi_volume_A3": 17.1, "from_the_nearest_Ru_site_A": 0.16, "Bader_charge_e": 0.54}, "emptiest_Ru_site_before_it_was_emptied": {"height_A": 2.32, "neighbours_A": {"Ru": [2.6, 2.65, 2.65, 2.67, 2.67, 2.69, 2.7, 2.7, 2.73, 2.73, 2.73, 2.73]}, "next_atom_beyond_those_A": 3.75, "Voronoi_volume_A3": 13.7}, "nearest_atom_to_that_site_now_A": 2.59, "Sn_to_that_A": 2.59, "over_the_lowest_form_eV": {"r²SCAN": 0.92}}, {"form": "D", "Sn": {"height_A": 2.17, "neighbours_A": {"Ru": [2.62, 2.68, 2.72, 2.72, 2.77, 2.78, 2.82, 2.83, 2.83, 2.87, 2.89]}, "next_atom_beyond_those_A": 3.64, "Voronoi_volume_A3": 16.6, "from_the_nearest_Ru_site_A": 0.17, "Bader_charge_e": 0.55}, "emptiest_Ru_site_before_it_was_emptied": {"height_A": 0.0, "neighbours_A": {"Ru": [2.7, 2.7, 2.71, 2.71, 2.71, 2.71, 2.73, 2.73, 2.73, 2.73, 2.78, 2.78]}, "next_atom_beyond_those_A": 3.77, "Voronoi_volume_A3": 14.6}, "nearest_atom_to_that_site_now_A": 2.56, "Sn_to_that_A": 2.56, "over_the_lowest_form_eV": {"r²SCAN": 1.42}}, {"form": "E", "Sn": {"height_A": 1.31, "neighbours_A": {"Ru": [2.68, 2.7, 2.7, 2.71, 2.77, 2.8, 2.8, 2.82, 2.86, 2.9, 2.91]}, "next_atom_beyond_those_A": 3.63, "Voronoi_volume_A3": 16.7, "from_the_nearest_Ru_site_A": 0.15, "Bader_charge_e": 0.58}, "emptiest_Ru_site_before_it_was_emptied": {"height_A": 1.33, "neighbours_A": {"Ru": [2.6, 2.64, 2.64, 2.65, 2.65, 2.66, 2.7, 2.7, 2.71, 2.71, 2.78, 2.78]}, "next_atom_beyond_those_A": 3.75, "Voronoi_volume_A3": 13.7}, "nearest_atom_to_that_site_now_A": 2.56, "Sn_to_that_A": 2.56, "over_the_lowest_form_eV": {"r²SCAN": 1.45}}, {"form": "F", "Sn": {"height_A": 1.3, "neighbours_A": {"Ru": [2.7, 2.71, 2.74, 2.74, 2.74, 2.74, 2.77, 2.77, 2.79, 2.8, 2.84, 2.84]}, "next_atom_beyond_those_A": 3.74, "Voronoi_volume_A3": 14.9, "from_the_nearest_Ru_site_A": 0.03, "Bader_charge_e": 0.6}, "emptiest_Ru_site_before_it_was_emptied": {"height_A": 2.62, "neighbours_A": {"Ru": [2.6, 2.6, 2.62, 2.62, 2.62, 2.63, 2.7, 2.7, 2.72, 2.72, 2.78, 2.78]}, "next_atom_beyond_those_A": 3.76, "Voronoi_volume_A3": 13.5}, "nearest_atom_to_that_site_now_A": 2.51, "Sn_to_that_A": 4.73, "over_the_lowest_form_eV": {"r²SCAN": 1.9}}], "lowest_form_over_the_lowest_state_of_Sn_here_eV": {"r²SCAN": 1.37, "PBEsol": 1.49, "RPBE": 1.26}, "main_hops": [{"hop": 1, "between_forms": ["B", "one that isn't listed"], "atoms_that_move_A": [["Ru", 2.29]], "Ru_at_the_top": {"height_A": 0.03, "neighbours_A": {"Ru": [2.42, 2.54, 2.65, 2.67, 2.81, 3.08]}, "next_atom_beyond_those_A": 3.11, "Voronoi_volume_A3": 18.0, "Bader_charge_e": 0.12, "moment_muB": 1.07}, "top_over_the_lowest_form_eV": {"r²SCAN": 1.75}}, {"hop": 2, "between_forms": ["A", "B"], "atoms_that_move_A": [["Ru", 2.74], ["Sn", 1.94]], "Sn_at_the_top": {"height_A": 1.13, "neighbours_A": {"Ru": [2.55, 2.67, 2.71, 2.72, 2.72, 2.73, 2.75, 2.75, 2.8, 2.84, 2.89]}, "next_atom_beyond_those_A": 3.64, "Voronoi_volume_A3": 15.3, "Bader_charge_e": 0.58}, "top_over_its_two_ends_eV": {"r²SCAN": [1.8, 1.02]}, "top_over_the_lowest_form_eV": {"r²SCAN": 1.8}}, {"hop": 3, "between_forms": ["C", "D"], "atoms_that_move_A": [["Sn", 2.42]], "Sn_at_the_top": {"height_A": 1.25, "neighbours_A": {"Ru": [2.5, 2.5, 2.56, 2.58]}, "next_atom_beyond_those_A": 2.9, "Voronoi_volume_A3": 19.0, "Bader_charge_e": 0.63}, "top_over_its_two_ends_eV": {"r²SCAN": [1.1, 0.6]}, "top_over_the_lowest_form_eV": {"r²SCAN": 2.02}}, {"hop": 4, "between_forms": ["one that isn't listed", "F"], "atoms_that_move_A": [["Ru", 2.51]], "Ru_at_the_top": {"height_A": 1.9, "neighbours_A": {"Ru": [2.45, 2.45, 2.48, 2.53]}, "next_atom_beyond_those_A": 2.82, "Voronoi_volume_A3": 17.0, "Bader_charge_e": 0.04, "moment_muB": 0.49}, "top_over_the_lowest_form_eV": {"r²SCAN": 3.44}}, {"hop": 5, "between_forms": ["one that isn't listed", "one that isn't listed"], "atoms_that_move_A": [["Ru", 2.76]], "Ru_at_the_top": {"height_A": 0.63, "neighbours_A": {"Ru": [2.32, 2.43, 2.44, 2.76], "Sn": [2.68]}, "next_atom_beyond_those_A": 3.01, "Voronoi_volume_A3": 17.4, "Bader_charge_e": -0.03}, "top_over_the_lowest_form_eV": {"r²SCAN": 3.45}}, {"hop": 6, "between_forms": ["one that isn't listed", "one that isn't listed"], "atoms_that_move_A": [["Ru", 2.82]], "Ru_at_the_top": {"height_A": 0.73, "neighbours_A": {"Ru": [2.39, 2.44, 2.55, 2.82, 2.83], "Sn": [2.66]}, "next_atom_beyond_those_A": 3.07, "Voronoi_volume_A3": 17.3, "Bader_charge_e": -0.03}, "top_over_the_lowest_form_eV": {"r²SCAN": 3.5}}, {"hop": 7, "between_forms": ["E", "F"], "atoms_that_move_A": [["Ru", 2.71]], "Ru_at_the_top": {"height_A": 2.03, "neighbours_A": {"Ru": [2.42, 2.45, 2.45, 2.57, 2.72, 2.82, 2.82, 2.9]}, "next_atom_beyond_those_A": 3.36, "Voronoi_volume_A3": 16.8, "Bader_charge_e": 0.08}, "top_over_its_two_ends_eV": {"r²SCAN": [2.09, 1.64]}, "top_over_the_lowest_form_eV": {"r²SCAN": 3.53}}], "lowest_route_along_[1-210]": {"hops_in_a_repeat": 5, "repeat_A": {"[1-210]": 2.7, "[30-3-2]": 0.0}, "highest_hop": 2, "migration_barrier_eV": {"r²SCAN": 1.8, "PBEsol": 1.89, "RPBE": 1.71}}, "lowest_route_along_[30-3-2]": {"hops_in_a_repeat": 18, "repeat_A": {"[1-210]": 1.35, "[30-3-2]": 8.22}, "highest_hop": 7, "migration_barrier_eV": {"r²SCAN": 3.53, "PBEsol": 3.7, "RPBE": 3.3}}}, {"defect": "Sn as an interstitial, or on a site beside an interstitial Ru atom", "not_calculated": "The learned potential put this defect's forms, and any routes that it found, over 1 eV above another's."}], "result": {"in the perfect crystal": {"carried_in_r²SCAN_by": "Sn in place of Ru, with one Ru vacancy", "activation_energy_eV": {"r²SCAN": 4.78, "PBEsol": 5.06, "RPBE": 4.44}}, "along [1-210]": {"carried_in_r²SCAN_by": "Sn in place of Ru, with one Ru vacancy", "activation_energy_eV": {"r²SCAN": 3.17, "PBEsol": 3.38, "RPBE": 2.98}}, "along [30-3-2]": {"carried_in_r²SCAN_by": "Sn in place of Ru, with one Ru vacancy", "activation_energy_eV": {"r²SCAN": 4.9, "PBEsol": 5.19, "RPBE": 4.56}}, "segregation_energy_eV_negative_if_bound": {"r²SCAN": -0.82, "PBEsol": -0.85, "RPBE": -0.78}, "easiest_top_over_the_lowest_state_in_the_perfect_crystal_eV": {"r²SCAN": 2.35, "PBEsol": 2.53, "RPBE": 2.19}, "easiest_direction_less_the_perfect_crystal_eV": {"r²SCAN": -1.62, "PBEsol": -1.68, "RPBE": -1.47}, "agreement": "The methods agree on the sign. In r²SCAN, PBEsol and RPBE the activation energy is lower along the boundary. They span 0.21 eV, or 12% of the largest.", "with_the_segregation_energy_counted": {"about": "That difference plus the segregation energy is the change in the activation energy of the flux of Sn, while it's dilute and in equilibrium with the perfect crystal. A strongly bound one soon fills its sites, and then gains less.", "easiest_direction_less_the_perfect_crystal_eV": {"r²SCAN": -2.44, "PBEsol": -2.52, "RPBE": -2.25}, "agreement": "The methods agree on the sign. In r²SCAN, PBEsol and RPBE that flux has a lower activation energy along the boundary. They span 0.27 eV, or 11% of the largest."}, "log10_rates": {"about": "The common logarithm of (kT/h) exp(−E/kT), per second, with that activation energy as E. The prefactor is assumed, and entropies and correlation are left out, so it may be off by a few powers of ten.", "at_100_C": {"easiest direction": {"r²SCAN": -29.9, "PBEsol": -32.8, "RPBE": -27.4, "spread": 5.4}, "perfect crystal": {"r²SCAN": -51.7, "PBEsol": -55.4, "RPBE": -47.1, "spread": 8.3}}, "at_400_C": {"easiest direction": {"r²SCAN": -10.6, "PBEsol": -12.2, "RPBE": -9.2, "spread": 3.0}, "perfect crystal": {"r²SCAN": -22.6, "PBEsol": -24.7, "RPBE": -20.1, "spread": 4.6}}}}, "structures": {"of": "Sn in place of Ru, with one Ru vacancy, at the boundary, relaxed in r²SCAN", "cell_A": [[8.1123, 0.0, 0.0], [4.0562, 8.2173, 0.0], [0.0, 0.0, 26.9493]], "boundary_at_z_A": 13.47, "symbols": "Ru Ru Ru Ru Ru Ru Ru Ru Ru Ru Ru Ru Ru Ru Ru Ru Ru Ru Ru Ru Ru Ru Ru Ru Ru Ru Ru Ru Ru Ru Ru Ru Ru Ru Ru Ru Ru Ru Ru Ru Ru Ru Ru Ru Ru Ru Ru Ru Ru Ru Ru Ru Ru Ru Ru Ru Ru Ru Ru Ru Ru Ru Ru Ru Ru Ru Ru Ru Ru Ru Ru Ru Ru Ru Ru Ru Ru Ru Ru Ru Ru Ru Ru Ru Ru Ru Ru Ru Ru Ru Ru Ru Ru Ru Ru Ru Ru Ru Ru Ru Ru Ru Ru Ru Ru Ru Ru Ru Ru Ru Ru Ru Ru Ru Ru Ru Ru Ru Ru Ru Ru Ru Ru Ru Ru Ru Ru Ru Ru Ru Sn", "lowest_form_A": [[2.03, 3.55, 0.0], [-0.68, 7.32, 0.0], [2.03, 1.07, 1.26], [0.68, 5.48, 1.33], [0.68, 5.48, 25.62], [2.03, 1.07, 25.69], [4.73, 3.55, 0.0], [2.03, 7.32, 0.0], [4.73, 1.07, 1.26], [3.38, 5.48, 1.33], [3.38, 5.48, 25.62], [4.73, 1.07, 25.69], [7.44, 3.55, 0.0], [4.73, 7.32, 0.0], [7.44, 1.07, 1.26], [6.08, 5.48, 1.33], [6.08, 5.48, 25.62], [7.44, 1.07, 25.69], [0.68, 3.08, 2.33], [-0.68, 7.54, 2.62], [-0.68, 5.1, 3.58], [2.03, 1.34, 3.84], [0.68, 7.1, 4.82], [0.68, 3.34, 5.0], [0.68, 0.88, 6.05], [-0.68, 5.32, 6.24], [2.03, 2.9, 7.25], [0.67, 7.32, 7.45], [0.67, 4.88, 8.48], [0.68, 1.12, 8.66], [-0.68, 6.9, 9.69], [2.02, 3.13, 9.9], [2.03, 0.68, 10.85], [0.7, 5.1, 11.14], [0.68, 2.7, 12.15], [-0.68, 4.53, 13.5], [1.99, 0.94, 13.51], [0.67, 2.72, 14.83], [0.68, 5.14, 15.8], [2.04, 0.66, 16.1], [2.02, 3.14, 17.05], [-0.68, 6.92, 17.23], [0.68, 1.12, 18.29], [0.67, 4.89, 18.47], [0.67, 7.33, 19.49], [2.03, 2.9, 19.7], [-0.68, 5.33, 20.71], [0.68, 0.89, 20.9], [0.68, 3.34, 21.95], [0.68, 7.1, 22.12], [2.03, 1.35, 23.11], [-0.68, 5.1, 23.37], [-0.68, 7.54, 24.33], [0.68, 3.08, 24.62], [3.38, 3.08, 2.32], [2.03, 7.54, 2.62], [2.03, 5.1, 3.57], [4.73, 1.34, 3.84], [3.38, 7.1, 4.82], [3.38, 3.33, 5.02], [3.38, 0.89, 6.04], [2.03, 5.33, 6.23], [4.73, 2.9, 7.25], [3.38, 7.32, 7.46], [3.38, 4.88, 8.48], [3.38, 1.11, 8.68], [2.02, 6.88, 9.64], [4.74, 3.13, 9.9], [4.73, 0.68, 10.85], [3.38, 5.12, 11.17], [3.38, 2.7, 12.15], [2.1, 7.14, 12.22], [2.01, 4.67, 13.49], [4.77, 0.94, 13.51], [2.07, 7.14, 14.73], [3.38, 2.72, 14.8], [3.38, 5.13, 15.8], [4.72, 0.66, 16.1], [4.74, 3.14, 17.05], [2.02, 6.88, 17.31], [3.38, 1.12, 18.28], [3.38, 4.88, 18.47], [3.38, 7.32, 19.49], [4.73, 2.9, 19.7], [2.03, 5.34, 20.72], [3.38, 0.89, 20.91], [3.38, 3.33, 21.93], [3.38, 7.1, 22.12], [4.73, 1.35, 23.11], [2.03, 5.1, 23.38], [2.03, 7.54, 24.33], [3.38, 3.08, 24.63], [6.08, 3.08, 2.33], [4.73, 7.54, 2.62], [4.73, 5.1, 3.57], [7.44, 1.34, 3.85], [6.08, 7.1, 4.82], [6.08, 3.34, 5.0], [6.08, 0.88, 6.05], [4.73, 5.33, 6.23], [7.44, 2.89, 7.25], [6.09, 7.32, 7.45], [6.09, 4.88, 8.48], [6.08, 1.12, 8.66], [4.74, 6.88, 9.64], [7.44, 3.13, 9.92], [7.44, 0.7, 10.84], [6.06, 5.1, 11.14], [6.07, 2.7, 12.15], [4.67, 7.14, 12.22], [4.75, 4.67, 13.49], [7.44, 0.88, 13.48], [4.69, 7.14, 14.74], [6.09, 2.72, 14.82], [6.08, 5.14, 15.8], [7.44, 0.69, 16.1], [7.44, 3.12, 17.05], [4.74, 6.88, 17.31], [6.08, 1.12, 18.29], [6.09, 4.89, 18.47], [6.1, 7.33, 19.49], [7.44, 2.89, 19.71], [4.73, 5.34, 20.72], [6.08, 0.89, 20.9], [6.08, 3.34, 21.95], [6.08, 7.1, 22.12], [7.44, 1.34, 23.1], [4.73, 5.1, 23.38], [4.73, 7.54, 24.33], [6.08, 3.08, 24.62], [-0.68, 7.0, 12.74]], "top_of_the_easiest_route_A": [[2.03, 3.55, 0.0], [-0.68, 7.32, 0.0], [2.03, 1.07, 1.26], [0.68, 5.48, 1.33], [0.68, 5.48, 25.62], [2.03, 1.07, 25.69], [4.73, 3.55, 0.0], [2.03, 7.32, 0.0], [4.73, 1.07, 1.26], [3.38, 5.48, 1.33], [3.38, 5.48, 25.62], [4.73, 1.07, 25.69], [7.44, 3.55, 0.0], [4.73, 7.32, 0.0], [7.44, 1.07, 1.26], [6.08, 5.48, 1.33], [6.08, 5.48, 25.62], [7.44, 1.07, 25.69], [0.68, 3.08, 2.33], [-0.67, 7.54, 2.62], [-0.67, 5.1, 3.58], [2.04, 1.34, 3.85], [0.68, 7.1, 4.83], [0.68, 3.34, 5.0], [0.68, 0.88, 6.06], [-0.67, 5.33, 6.23], [2.04, 2.89, 7.24], [0.69, 7.32, 7.47], [0.69, 4.86, 8.45], [0.69, 1.11, 8.69], [-0.62, 6.89, 9.72], [2.06, 3.07, 9.88], [2.06, 0.6, 10.88], [0.73, 4.98, 11.04], [0.7, 2.68, 12.12], [-0.66, 4.59, 13.42], [2.02, 0.94, 13.44], [0.68, 2.7, 14.77], [0.7, 5.08, 15.81], [1.99, 0.73, 16.11], [2.0, 3.14, 17.06], [-0.68, 6.9, 17.32], [0.65, 1.12, 18.29], [0.67, 4.89, 18.47], [0.68, 7.33, 19.5], [2.02, 2.9, 19.7], [-0.68, 5.34, 20.72], [0.66, 0.89, 20.9], [0.67, 3.34, 21.95], [0.67, 7.1, 22.12], [2.02, 1.35, 23.11], [-0.68, 5.1, 23.37], [-0.68, 7.54, 24.33], [0.67, 3.08, 24.62], [3.38, 3.08, 2.33], [2.03, 7.54, 2.62], [2.03, 5.1, 3.57], [4.74, 1.34, 3.84], [3.39, 7.1, 4.83], [3.39, 3.33, 5.01], [3.39, 0.88, 6.05], [2.04, 5.33, 6.23], [4.74, 2.91, 7.25], [3.38, 7.32, 7.47], [3.38, 4.89, 8.47], [3.4, 1.12, 8.66], [2.02, 6.92, 9.74], [4.75, 3.2, 9.9], [4.74, 0.74, 10.81], [3.41, 5.13, 11.13], [3.39, 2.74, 12.14], [0.36, 6.96, 12.33], [1.99, 4.68, 13.46], [4.79, 1.02, 13.44], [2.06, 7.12, 14.55], [3.38, 2.71, 14.79], [3.36, 5.14, 15.76], [4.74, 0.71, 16.1], [4.72, 3.14, 17.05], [2.01, 6.9, 17.22], [3.37, 1.12, 18.27], [3.36, 4.89, 18.46], [3.36, 7.33, 19.47], [4.72, 2.9, 19.7], [2.02, 5.34, 20.72], [3.37, 0.89, 20.9], [3.37, 3.33, 21.93], [3.37, 7.11, 22.12], [4.73, 1.35, 23.11], [2.02, 5.1, 23.38], [2.02, 7.54, 24.33], [3.38, 3.08, 24.63], [6.08, 3.08, 2.33], [4.74, 7.54, 2.62], [4.74, 5.1, 3.57], [7.44, 1.34, 3.85], [6.09, 7.1, 4.83], [6.09, 3.33, 5.01], [6.09, 0.88, 6.05], [4.74, 5.34, 6.23], [7.45, 2.89, 7.24], [6.11, 7.33, 7.46], [6.11, 4.9, 8.48], [6.09, 1.12, 8.66], [4.74, 6.89, 9.65], [7.46, 3.12, 9.89], [7.4, 0.66, 10.85], [6.12, 5.18, 11.18], [6.1, 2.74, 12.14], [4.59, 7.16, 12.21], [4.74, 4.7, 13.44], [7.46, 0.91, 13.46], [4.62, 7.15, 14.72], [6.09, 2.73, 14.81], [6.02, 5.08, 15.83], [7.4, 0.69, 16.08], [7.43, 3.14, 17.04], [4.72, 6.89, 17.3], [6.06, 1.12, 18.29], [6.07, 4.89, 18.47], [6.07, 7.33, 19.51], [7.42, 2.9, 19.7], [4.72, 5.34, 20.72], [6.08, 0.89, 20.9], [6.08, 3.34, 21.95], [6.08, 7.1, 22.13], [7.43, 1.34, 23.1], [4.72, 5.1, 23.38], [4.73, 7.54, 24.33], [6.08, 3.08, 24.62], [-0.78, 7.06, 14.61]]}, "run_times": ["search for forms and paths on the learned potential PET-MAD, 18 runs (95 to 132 atoms): 2 to 2,326 s each on 8 vCPUs (AMD EPYC, Intel Xeon).", "search for forms and paths on the learned potential PET-MAD, 2 runs (131 to 133 atoms): 944 to 3,903 s each on 16 vCPUs (AMD EPYC, Intel Xeon).", "force constants on the learned potential PET-MAD, from which DFT's optimiser starts, 11 runs (131 to 132 atoms): 31 to 207 s each on 8 vCPUs (AMD EPYC, Intel Xeon).", "r²SCAN relaxations of forms, paths and saddles in the DFT code, 17 runs (131 to 132 atoms): 15 to 108 s each on one H100.", "r²SCAN single point, with a search for lower electronic states, in the DFT code, 14 runs (131 to 132 atoms): 48 to 77 s each on one H100.", "PBEsol stresses of the perfect crystal, for its lattice, in the DFT code (2 atoms): 13 s on 16 vCPUs (AMD EPYC).", "PBEsol single point, with a search for lower electronic states, in the DFT code, 6 runs (131 to 132 atoms): 23 to 27 s each on one H100.", "RPBE stresses of the perfect crystal, for its lattice, in the DFT code (2 atoms): 13 s on 16 vCPUs (AMD EPYC).", "RPBE single point, with a search for lower electronic states, in the DFT code, 6 runs (131 to 132 atoms): 28 to 39 s each on one H100.", "r²SCAN single point, with a search for lower electronic states, in the DFT code (132 atoms): 51 s on one H200.", "PBEsol single point, with a search for lower electronic states, in the DFT code (132 atoms): 24 s on one H200.", "RPBE single point, with a search for lower electronic states, in the DFT code (132 atoms): 26 s on one H200.", "r²SCAN relaxations of forms, paths and saddles in the DFT code, 7 runs (95 to 96 atoms): 186 to 568 s each on 8 vCPUs (AMD EPYC, AMD EPYC 9755).", "r²SCAN single point, with a search for lower electronic states, in the DFT code, 7 runs (95 to 96 atoms): 676 to 1,143 s each on 8 vCPUs (AMD EPYC, AMD EPYC 9755).", "PBEsol single point, with a search for lower electronic states, in the DFT code, 5 runs (95 to 96 atoms): 238 to 513 s each on 8 vCPUs (AMD EPYC, AMD EPYC 9755).", "RPBE single point, with a search for lower electronic states, in the DFT code, 5 runs (95 to 96 atoms): 251 to 523 s each on 8 vCPUs (AMD EPYC, AMD EPYC 9755)."]}